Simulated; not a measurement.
{"formula": "ZrZn2", "space_group": "Fd-3m", "property": "electric field gradients and quadrupole couplings", "method": {"name": "r²SCAN", "program": "our DFT code", "known_error": "In our tests on 74 crystals, none a known magnet or with a U, 83 quadrupole couplings lay typically 10% from the measured ones, but small ones can be far off, and in four salts with nearly degenerate d orbitals Fe's Mössbauer splittings were mostly 1.6 to 3 times too large."}, "notes": ["The gradients are for atoms at rest. Vzz is the tensor's principal value of largest size. A coupling is the size of eQVzz/h, for the isotope's tabulated quadrupole moment Q (Stone, IAEA, INDC(NDS)-0833, 2021).", "The gradients are those of the magnetic state, whose order, uneven filling of the orbitals or slight distortion can give a site a gradient or an asymmetry that the structure's symmetry forbids. Where it makes a site's atoms differ, the largest is given. An NQR line leaves out the hyperfine field of that order, which would split it.", "The remaining notes are on the crystal's structure and ground state.", "r²SCAN can give a metal moments that are too large, or that the real one lacks, and can choose the wrong order."], "structure": {"origin_choice": 2, "cell": {"a": 7.354}, "sites": [["Zr", "8a", 0.125, 0.125, 0.125], ["Zn", "16d", 0.5, 0.5, 0.5]], "relaxed_in": "r²SCAN", "starting_structure": "a measured one from the Crystallography Open Database"}, "values": {"sites": {"Zr": {"Vzz_1e21_V_per_m2": 0.0}, "Zn": {"Vzz_1e21_V_per_m2": 3.53, "asymmetry": 0.0, "Vzz_axis": "along ⟨111⟩", "isotope": "67Zn", "quadrupole_coupling_size_MHz": 10.4, "highest_NQR_line_MHz": 3.12}}}, "ground_state": {"method": "r²SCAN", "program": "our DFT code", "energy_above_hull_meV_per_atom": 0, "magnetic_order": "ferromagnetic"}, "notes_on_the_results": {"notes": ["The remaining notes are on the crystal's structure and ground state.", "Only estimates put some other structures of this formula higher, so one may still be lower. They rest partly on stored DFT results in our DFT code's r²SCAN and VASP's r²SCAN, shifted by a fit to the scale of our DFT code's r²SCAN, and partly on a structure that a learned potential relaxed, and DFT didn't."]}, "run_times": {"this_property": ["Our DFT code, r²SCAN single point with electric field gradients (6 atoms, 16×16×16 k-mesh, spin-polarised): 21 s on 16 vCPUs (Intel Xeon).", "Our DFT code, r²SCAN single point with electric field gradients (6 atoms, 12×12×12 k-mesh, spin-polarised): 27 s on 4 vCPUs (AMD EPYC).", "Together these used 7.4 vCPU-minutes."]}}